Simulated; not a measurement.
{"formula": "Y2FeAuC", "space_group": "P4/mmm", "property": "magnetic moments under pressure", "method": {"name": "r²SCAN, from cells of slightly less and more volume with the shape and atoms relaxed, at 0 K", "program": "dft", "known_error": "In our tests of r²SCAN on three strongly magnetic metals, the net moment's fall with pressure was within 12% of the measured one in two of them, but three times too small in YFe₂, and in 29 crystals whose d ln m/d ln V was 1 or more, another meta-GGA found no magnetic order in half, and typically differed by a factor of two in the rest."}, "notes": ["The values leave out spin–orbit coupling.", "The remaining notes are on the crystal's structure and ground state.", "r²SCAN can give a metal moments that are too large, or that the real one lacks, and can choose the wrong order."], "values": {"log_moment_slope_with_log_volume": 1.01, "hydrostatic_bulk_modulus_GPa": 109}, "structure": {"cell": {"a": 4.981, "c": 3.738}, "sites": [["Y", "2e", 0, 0.5, 0.5], ["Fe", "1a", 0, 0, 0], ["Au", "1c", 0.5, 0.5, 0], ["C", "1b", 0, 0, 0.5]], "relaxed_in": "r²SCAN", "starting_structure": "a calculated one from the Alexandria database"}, "ground_state": {"method": "r²SCAN", "program": "dft", "energy_above_hull_meV_per_atom": 0, "magnetic_order": "antiferromagnetic"}, "notes_on_the_results": {"notes": ["With 2% less and more volume (steps of 0.02 in ln V), and the shape and atoms relaxed, in the same magnetic order, the pressure changes by +2.26 and −2.08 GPa, which is a bulk modulus of 109 GPa. Each 1% of volume changes a by 0.37% and c by 0.27%.", "The integral of the spin density's size, which is 0.59 μB per atom, changes by −2.05% when squeezed and by +2.00% when stretched, so d ln m/d ln V is 1.01."]}, "run_times": {"this_property": ["r²SCAN relaxation in a fixed cell, 5 runs (10 atoms, 490 k-points, spin-polarised, 1 step): 11 to 14 s each on 16 vCPUs, summing to 61 s."]}}